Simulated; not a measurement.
{"formula": "KGaCl4", "space_group": "Pnna", "property": "spin–orbit splittings at the band edges", "method": {"name": "r²SCAN with spin–orbit coupling", "program": "dft", "known_error": "In our tests on 11 semiconductors with no atom heavier than tellurium, r²SCAN's split-off energies were typically 5% under the measured ones (in Carrier and Wei, arXiv:cond-mat/0403409), while its gaps are usually too narrow, and its spin splittings have had only one test against measurement (Sakano et al., arXiv:1205.3005)."}, "notes": ["The bands, and so the gap, were made self-consistent with spin–orbit coupling, with no atom moved.", "The crystal has an inversion, which with time reversal keeps every level twofold, so no band's spins are split.", "The remaining notes are on the crystal's structure and ground state.", "The gap of a halide in r²SCAN+rVV10 is typically 25 to 35% too narrow, by our tests."], "caution": "The crystal's structure or ground state is in some doubt; see the notes after the results.", "values": {"r²SCAN_gap_without_the_coupling_eV": 5.07, "r²SCAN_gap_with_the_coupling_eV": 5.07, "valence_top_at": "Γ", "conduction_bottom_at": "Γ", "valence_spin_splitting_meV": 0, "valence_spin_splitting_coefficient_α_eV_Å": 0, "conduction_spin_splitting_meV": 0, "conduction_spin_splitting_coefficient_α_eV_Å": 0}, "structure": {"cell": {"a": 7.262, "b": 9.621, "c": 9.531}, "sites": [["K", "4d", 0.1804, 0.25, 0.25], ["Ga", "4c", 0.25, 0, 0.6832], ["Cl", "8e", 0.0121, 0.0454, 0.8164], ["Cl", "8e", 0.1663, 0.6768, 0.9459]], "relaxed_in": "r²SCAN+rVV10", "starting_structure": "a measured one from the Crystallography Open Database"}, "ground_state": {"method": "r²SCAN+rVV10", "program": "dft", "energy_above_hull_meV_per_atom": 0, "magnetic_order": "none"}, "notes_on_the_results": {"notes": ["Without the coupling, neither edge is a threefold level that lies clear of the other bands, so no split-off energy is given.", "The remaining notes are on the crystal's structure and ground state.", "Its volume ends 5% smaller than in the measured structure from which it began, which is beyond the usual error.", "The crystal's relaxation began in space group P2_1/c with 24 atoms in the primitive cell, and ended within 0.03 Å of the higher symmetry of space group Pnna."]}, "run_times": {"this_property": ["r²SCAN single point (24 atoms, 16 k-points): 26 s on 4 vCPUs (AMD EPYC).", "r²SCAN single point (24 atoms, 60 k-points): 14 s on 16 vCPUs (AMD EPYC).", "r²SCAN single point with band energies (24 atoms, 16 k-points, bands at 59 k-points): 18 s on 16 vCPUs (AMD EPYC).", "r²SCAN single point with band energies (24 atoms, 16 k-points, bands at 5 k-points): 23 s on 4 vCPUs (AMD EPYC).", "r²SCAN+SOC single point with band energies (24 atoms, 16 k-points, with a search for the band edges over many further k-points): 33 s on 16 vCPUs (AMD EPYC).", "Together these used 21 vCPU-minutes."]}}